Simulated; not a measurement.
{"formula": "Mn4Al13Si4", "space_group": "F-43m", "property": "relaxed structure and formation energy", "method": {"name": "r²SCAN", "program": "dft", "known_error": "On magnetic metals in our tests, it missed measured formation enthalpies by 0.08 eV per atom and volumes by 2% on average. Its competing phases and elements may have used one too. Put on one zero, their energies agreed within 0.13 meV per atom in nine of ten, but about one magnetic run in fifty ended in another state."}, "notes": ["A learned potential took the relaxation's first steps, and DFT finished it. No distortion of lower symmetry was looked for, except any that an order of spins or orbitals brings, so the crystal may be unstable against one.", "The hull is built from a list of measured and predicted phases of these elements, in the same method. Most of those were relaxed by a learned potential and then loosely by DFT, which in a few left the potential's cell as it was.", "In our tests the cohesive energies of 22 transition metals missed by 0.4 eV per atom on average, and a compound carries its elements' errors in proportion.", "The states at the Fermi level are averaged over about 0.1 eV.", "A label such as Al1 counts that element's sites, in the structure's order.", "The formation energy is relative to antiferromagnetic δ-Mn (lower in r²SCAN than its usual form), fcc Al and diamond Si.", "Our list of phases has no other structure of this formula, so none was compared.", "r²SCAN can give a metal moments that are too large, or that the real one lacks, and can choose the wrong order."], "caution": "Some of these results are doubtful; see the notes after them.", "values": {"formation_energy_eV_per_atom": -0.145, "energy_above_hull_meV_per_atom": 48, "cohesive_energy_eV_per_atom": 3.87, "band_gap_eV": 0.0, "states_at_fermi_level_per_eV_per_atom": 0.24, "unenhanced_sommerfeld_coefficient_mJ_per_K2_per_mol_of_atoms": 0.55, "density_g_per_cm3": 3.64, "volume_Å3_per_atom": 14.83, "magnetic_order": "ferrimagnetic", "kind_of_order_is_decided_in_this_method": false, "net_moment_μB_per_formula_unit": 1.58, "dimensions_of_bonding": 3, "is_polar": false, "nearest_neighbours_Å": {"Mn–Si": 2.34, "Al–Si": 2.4, "Mn–Al": 2.42}, "neighbours": {"Mn": "3 Si at 2.34 Å, 6 Al (3 at 2.42 and 3 at 2.74 Å) and 3 Mn at 2.83 Å [distorted icosahedron]", "Al1": "4 Si at 2.40 Å [tetrahedron]", "Al2": "2 Mn at 2.42 Å (161° apart), 2 Si at 2.73 Å and 8 Al (4 at 2.83 and 4 at 2.96 Å)", "Al3": "2 Mn at 2.74 Å, 2 Si at 2.75 Å and 8 Al (4 at 2.83 and 4 at 2.88 Å)", "Si": "3 Mn at 2.34 Å and 7 Al (1 at 2.40, 3 at 2.73 and 3 at 2.75 Å)"}, "shortest_distances_of_other_pairs_Å": {"Si–Si": 3.69}, "lowest_mixture_of_other_formulas": [{"formula": "Mn3Al9Si", "space_group": "P6_3/mmc", "share_of_atoms": 0.825, "formation_energy_eV_per_atom": -0.234, "structure_is_from": "the Materials Project"}, {"formula": "Si", "share_of_atoms": 0.127}, {"formula": "Al", "share_of_atoms": 0.048}], "energy_above_that_mixture_meV_per_atom": 48}, "structure": {"cell": {"a": 10.761}, "sites": [["Mn", "16e", 0.343, 0.343, 0.343], ["Al", "4a", 0, 0, 0], ["Al", "24f", 0.3058, 0, 0], ["Al", "24g", 0.5605, 0.25, 0.25], ["Si", "16e", 0.1289, 0.1289, 0.1289]], "relaxed_in": "r²SCAN", "before_relaxation": {"source": "a guess, made by putting other elements into another crystal's structure, and relaxing or resizing it with learned potentials", "space_group": "F-43m", "cell": {"a": 10.715}, "sites": [["Mn", "16e", 0.3427, 0.3427, 0.3427], ["Al", "4a", 0, 0, 0], ["Al", "24f", 0.3062, 0, 0], ["Al", "24g", 0.5603, 0.25, 0.25], ["Si", "16e", 0.1295, 0.1295, 0.1295]]}}, "notes_on_the_results": {"notes": ["The relaxed crystal is itself among the listed phases, one built by analogy with a form of Cr₄Al₁₃Si₄.", "The magnetic order is undecided, since the lowest states are too close to rank with confidence.", "In its magnetic order, a distortion strains the crystal by up to 0.3% and shifts atoms by up to 0.03 Å, which is averaged out in the structure that is given."]}, "run_times": {"relaxation_and_ground_state": ["The learned potential PET-OMat, first guess at the structure, which DFT may not use (21 atoms): 13 s on 4 vCPUs (AMD EPYC).", "r²SCAN single point, 4 runs (21 atoms): from 12 s (3×3×3 k-mesh, spin-polarised) to 21 s (128 k-points, spin-polarised, light settings) on 4 vCPUs (AMD EPYC), summing to 63 s.", "r²SCAN single point, 15 runs (spin-polarised): from 10 s (21 atoms, 6×6×6 k-mesh, light settings) to 51 s (42 atoms, 216 k-points) on 16 vCPUs (AMD EPYC), summing to 5.5 min.", "r²SCAN relaxation, 4 runs (spin-polarised): from 15 s (21 atoms, 5×5×5 k-mesh, 6 steps) to 35 s (42 atoms, 64 k-points, 5 steps) on 16 vCPUs (AMD EPYC), summing to 97 s.", "r²SCAN single point (21 atoms, 6×6×6 k-mesh, spin-polarised, light settings): 36 s on 16 vCPUs (AMD EPYC).", "r²SCAN single point with band energies (21 atoms, 432 k-points, bands at 101 k-points, spin-polarised): 87 s on 16 vCPUs (AMD EPYC).", "Together these used 2.5 vCPU-hours."]}}